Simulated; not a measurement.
{"formula": "NaCu3F6", "space_group": "Cmmm", "property": "magnetocrystalline anisotropy and orbital moments", "method": {"name": "r²SCAN with spin–orbit coupling, by second variation with a local stand-in for r²SCAN's exchange–correlation kernel in the spins' response", "program": "dft", "known_error": "On 20 ferromagnetic metals in our tests, given their measured structures and orders, it had the measured easy direction for 15 and the anisotropy constant within a factor of two for 10, but another order can reverse its sign."}, "notes": ["These values belong to the calculated collinear order, which may well not be the real one, and another order would have others.", "The finest k-mesh has 2,592 points, with 78 empty bands and a smearing of 0.1 eV.", "An element's sites are numbered as they come in the structure.", "The remaining notes are on the crystal's structure and ground state.", "r²SCAN+U can choose the wrong magnetic order, or give one to a crystal that really has none."], "caution": "The crystal's structure or ground state is in some doubt; see the notes after the results.", "values": {"anisotropy_constant_MJ_per_m3": null}, "structure": {"cell": {"a": 7.068, "b": 10.448, "c": 3.335}, "sites": [["Na", "2a", 0, 0, 0], ["Cu", "2b", 0.5, 0, 0], ["Cu", "4f", 0.25, 0.25, 0.5], ["F", "4j", 0, 0.1674, 0.5], ["F", "8p", 0.1939, 0.3741, 0]], "relaxed_in": "r²SCAN+U (U = 3 eV on Cu)", "starting_structure": "a calculated one from the Alexandria database"}, "ground_state": {"method": "r²SCAN+U", "program": "dft", "energy_above_hull_meV_per_atom": 76, "magnetic_order": "ferromagnetic"}, "notes_on_the_results": {"notes": ["None of the figures below is given as a value, since it is an oxide or a halide that comes out as a metal, which is often false and then spoils the anisotropy.", "Spin–orbit coupling is added to the collinear state by second variation. In r²SCAN the spin moments within atomic spheres are Cu1 0.56, Cu2 0.54, F1 0.06, F2 0.07 μB. This calculation leaves out the U, so its moments and gap differ from the ground state's. The net spin moment gives μ₀M = 0.19 T.", "The easiest direction comes out as a. Spins along b cost 0.323 meV per magnetic atom more, and along c, the hardest, 0.338. The barrier between the first two is K = 1.26 MJ/m³, to within about 0.02 from the k-points and their smearing.", "Orbital moments within atomic spheres, in second variation, with the spins along a and then along b, and positive where parallel to the atom's spin: Cu1 0.024 and 0.023; Cu2 0.026 and 0.071; F1 0.000 and −0.002 μB.", "The remaining notes are on the crystal's structure and ground state.", "The lowest calculated mixture of competing phases rests on the fitted energy of Cu, with which that metal's compounds are usually off by 0.1 eV for each of its atoms, and seldom by over 0.3. Alloys and other metal-rich compounds of Cu are left out in r²SCAN+U, and one of them might lower the mixture.", "The crystal comes out as a metal with its U, which suits insulators: a U favours moments, and an order of charges or orbitals that would open a gap can be missed."]}, "run_times": {"this_property": ["r²SCAN single point with force-theorem magnetic anisotropy, 2 runs (10 atoms, 324 k-points, spin-polarised): 40 s and 2.2 min (2,592-point k-mesh for the non-self-consistent bands) on 16 vCPUs (Intel Xeon).", "pymatgen, Ewald sums of magnetic dipoles: 1 s on 4 vCPUs (Intel Xeon).", "Together these used 47 vCPU-minutes."]}}